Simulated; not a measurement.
{"formula": "Ca2Zr3O8", "space_group": "C2/m", "property": "point defect", "of": {"defect": "interstitial Zr"}, "method": {"name": "HSE06 supercell at one k-point, with the atoms held where r²SCAN left them after a search in PBEsol, and corrected for its size", "program": "VASP 6.6.1, with our DFT code for the band gap and the permittivities, and pydefect 0.10.1 for the correction"}, "notes": ["Charges from +4 to 0 were calculated, in a supercell of 65 atoms whose images lie 9.7 Å apart. There, at one mean-value k-point, away from Γ, VASP relaxed 14 defect structures with PBEsol, and then, with r²SCAN, the best at each charge that the defect held. A relaxation stops, often at its first step in the second functional, once it is predicted to gain under 4 meV more in the first or 8 meV in the second, and that gain is counted. One that runs out of steps may have up to 50 meV left. The size correction (after Kumagai and Oba) uses a static permittivity of 10.7 to 19.2 by axis.", "VASP then ran HSE06 on five of the defect's structures and on the perfect cell, with the atoms held. Those are the states that were stable in r²SCAN or might become so, with any other spin that lay lowest in PBEsol but that neither of the two could hold, and the hybrid hasn't tested any other charge. The valence-band top is the perfect cell's highest level, moved by r²SCAN's step from its k-point to the true top, and the gap of 5.4 eV is HSE06's by our DFT code.", "Each charge's spin was chosen at a k-point that splits degenerate levels, and in PBEsol unless another came close there, so a higher one may be the true one. Only its likeliest places were calculated, so a lower one may have been missed. Only the nearest neighbours are listed, so longer bonds may be left out.", "The remaining notes are on the crystal's structure and ground state.", "The gap in r²SCAN is typically 20 to 30% too narrow, by our tests."], "caution": "Some of these results are doubtful; see the notes after them.", "values": {"host_band_gap_eV": 5.39, "stable_charges": null, "transition_levels": [{"charges": "+4/+3", "above_valence_band_eV": 3.79, "below_conduction_band_eV": 1.61}, {"charges": "+3/+1", "above_valence_band_eV": null, "below_conduction_band_eV": null}, {"charges": "+1/0", "above_valence_band_eV": 4.67, "below_conduction_band_eV": 0.72}]}, "structure": {"cell": {"a": 11.301, "b": 6.514, "c": 5.422, "beta": 111.2}, "sites": [["Ca", "4i", 0.2799, 0, 0.849], ["Zr", "2a", 0, 0, 0], ["Zr", "4h", 0, 0.2639, 0.5], ["O", "4i", 0.1017, 0, 0.4138], ["O", "4i", 0.3968, 0, 0.5687], ["O", "8j", 0.1109, 0.2185, 0.8974]], "relaxed_in": "r²SCAN", "starting_structure": "a calculated one from the Open Quantum Materials Database"}, "ground_state": {"method": "r²SCAN", "program": "our DFT code", "energy_above_hull_meV_per_atom": 59, "magnetic_order": "none"}, "notes_on_the_results": {"notes": ["At a charge of +2 it was run only without spin, between two states that have spin. So a lower state there may have been missed, and the level that skips it isn't settled.", "As the Fermi level rises through the gap, the defect's charge seems to go from +4 to +3, then +1, then 0. (+4/+3) lies 3.79 eV above the valence-band top and 1.61 eV below the conduction-band bottom. (+3/+1) isn't settled, and came out 4.53 eV above the valence-band top and 0.87 eV below the conduction-band bottom. It takes more than one electron at once, but there the charge +2 lies 0.01 eV higher, so near that a negative U isn't shown. (+1/0) lies 4.67 eV above the valence-band top and 0.72 eV below the conduction-band bottom. No negative state was found to be stable in the gap.", "Counting from the valence-band top, the study from r²SCAN's energies, in the same gap, has (+4/+3) at 3.75 eV; (+3/+2) at 4.38 eV; (+2/+1) at 4.42 eV; (+1/0) at 4.57 eV.", "At a charge of +4, it has 6 O at 2.10 to 2.27 Å, and one Ca atom has moved 1.8 Å away from it. At a charge of +3, with one unpaired electron and 74% of the atoms' spin on one Zr, it has 6 O at 2.13 to 2.34 Å, and one Ca atom has moved 1.7 Å away from it. At a charge of +1, with one unpaired electron and 80% of the atoms' spin on two Zr, it has 6 O at 2.14 to 2.60 Å, and one Ca atom has moved 1.7 Å away from it. At a charge of 0, it has 5 O at 2.10 to 2.38 Å, and one Ca atom has moved 1.6 Å away from it.", "Where Zr has a partly filled d or f shell, its levels are less sure, since its structures and spins come from semilocal functionals, and a hybrid too can misplace such a shell. No run was made at a negative charge, since the search stops where PBEsol shows no level of the defect's own for more electrons, so such a state isn't ruled out.", "In r²SCAN another spin lay about as low at a charge of +2. The hybrid may not have been run with that spin, so such a charge may be more stable than it seems here.", "HSE06 often makes so wide a gap too narrow, by a few tenths of an eV or, in the widest, by over 2 eV, so levels may lie further from one edge or both than is given, and one just inside the true gap may be missed.", "The remaining notes are on the crystal's structure and ground state.", "Learned potentials relaxed some other structures of this formula and put them higher, and DFT didn't calculate them, so one may still be lower."], "on_the_method": {"known_error": "This sort of defect wasn't checked systematically, but donors' levels deeper than 0.1 eV were 0.3 eV from measured ones on average, and anion vacancies' 0.5 eV."}}, "run_times": {"this_property": ["Our DFT code, r²SCAN single point (13 atoms, 60 k-points): 6 s on 4 vCPUs (Intel Xeon Platinum 8488C).", "Our DFT code, HSE06 single point with band energies (13 atoms, 30 k-points, bands at 6 k-points): 40 s on 16 vCPUs (AMD EPYC).", "Our DFT code, r²SCAN single point with band energies (13 atoms, 135 k-points, bands at 4 k-points): 13 s on 4 vCPUs (Intel Xeon 6975P-C).", "Our DFT code, r²SCAN DFPT Γ-point phonons, permittivity and Born charges with their ground state (13 atoms, 60 k-points, further k-points of its own for the field's response): 16 s on 16 vCPUs (AMD EPYC).", "pydefect, finite-size charge corrections, 21 runs: 2 to 3 s each on 4 vCPUs, summing to 49 s.", "Its runs, timed or not, include those on the perfect crystal, and the semilocal search for the defect's structures."]}}